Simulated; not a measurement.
{"formula": "BaCuF5", "space_group": "Imma", "property": "band gap and magnetic moments under pressure", "method": {"name": "r²SCAN, from cells of slightly less and more volume with the shape and atoms relaxed, at 0 K", "program": "dft", "known_error": "In our tests of r²SCAN on nine mostly stiff crystals without moments, the gap's dE/d ln V was on average 1.0 eV from the measured one and its dE/dP 7 meV per GPa, though a soft crystal's error per GPa can be many times that, and those tests say nothing of a magnet's slopes."}, "notes": ["The remaining notes are on the crystal's structure and ground state.", "r²SCAN can choose the wrong magnetic order, or give one to a crystal that really has none."], "caution": "Some of these results are doubtful; see the notes after them.", "values": {"gap_slope_with_pressure_meV_per_GPa": -12.8, "gap_slope_with_log_volume_eV": 0.82, "least_direct_gap_slope_with_log_volume_eV": 0.36, "log_moment_slope_with_log_volume": -0.08, "hydrostatic_bulk_modulus_GPa": 64.2}, "structure": {"cell": {"a": 7.636, "b": 7.498, "c": 7.449}, "sites": [["Ba", "4e", 0, 0.25, 0.4646], ["Cu", "4a", 0, 0, 0], ["F", "4e", 0, 0.25, 0.0639], ["F", "8f", 0.245, 0, 0], ["F", "8h", 0, 0.0433, 0.7535]], "relaxed_in": "r²SCAN", "starting_structure": "a calculated one from the Alexandria database"}, "ground_state": {"method": "r²SCAN", "program": "dft", "energy_above_hull_meV_per_atom": 48, "band_gap_eV": 1.42, "magnetic_order": "antiferromagnetic"}, "notes_on_the_results": {"notes": ["With 2% less and more volume (steps of 0.02 in ln V), and the shape and atoms relaxed, in the same magnetic order, the pressure changes by +1.36 and −1.20 GPa, which is a bulk modulus of 64.2 GPa. Each 1% of volume changes a by 0.35%, b by 0.30% and c by 0.35%.", "The r²SCAN gap changes by −15 meV when squeezed and by +18 meV when stretched, so dE/d ln V is 0.82 eV and dE/dP is −12.8 meV per GPa.", "The least direct gap changes by −5 meV when squeezed and by +9 meV when stretched, so its dE/d ln V is 0.36 eV and its dE/dP is −5.6 meV per GPa. The two sides differ, so that slope is rough.", "The integral of the spin density's size, which is 0.27 μB per atom, changes by +0.13% when squeezed and by −0.19% when stretched, so d ln m/d ln V is −0.08.", "A small strain leads to a lower energy, so the structure may be unstable, and these results are for it with its symmetry kept.", "A slope of under 1 eV in the volume is within the method's error, so even its sign is unsure.", "The remaining notes are on the crystal's structure and ground state.", "Another structure of this formula, one built by analogy with a form of CuMgF₅, in space group P-1, lies 24 meV per atom below the crystal.", "Without a U, the gap in r²SCAN of a compound with moments on an open d shell can be several times too narrow."]}, "run_times": {"this_property": ["r²SCAN relaxation in a fixed cell, 6 runs (14 atoms, 192 k-points, spin-polarised): from 23 s (4 steps) to 32 s (3 steps) on 16 vCPUs, summing to 2.7 min.", "r²SCAN single point with band energies, 3 runs (14 atoms, 192 k-points, bands at 65 k-points, spin-polarised): 37 s each on 16 vCPUs (Intel Xeon), summing to 1.9 min.", "Together these used 73 vCPU-minutes."]}}